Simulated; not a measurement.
{"step": "AlF* → Al* + F*", "face": "Mo(321)", "about": "Part of a network of reactions for the thermal atomic layer deposition of Mo on itself. The slab was cut from the crystal at rev-vdW-DF2's lattice (a = 3.149 Å), and is 8.2 Å thick, with its lowest 45% of atoms held. It has narrow (110) terraces, between close-packed steps. In rev-vdW-DF2's tests of this slab with Cl, CO and an adatom, a finer k-mesh than the energies' moved an energy of adsorption by up to 0.02 eV (0.9%), a wider cell (where the site was the same) by 0.010 eV (0.5%), and more held layers by 0.007 eV (0.4%), where the percentages are of those energies' mean size.", "method": "Plane-wave PAW DFT in our DFT code. rev-vdW-DF2 made the structures and vibrations, from starts that learned potentials proposed, and r²SCAN+rVV10, optB88-vdW and RPBE are single points on those structures. optB88-vdW is close kin to rev-vdW-DF2, so their agreement shows little, and RPBE has no dispersion, so it binds large fragments too weakly. A star marks what is adsorbed. Each fragment is alone in its cell on a clean face, where a film that grows is crowded and rough. Energies are electronic, with no zero-point energy unless they say so. The slab is Mo66, with its lowest 30 atoms held, in a cell of 1.11 nm² by 25 Å, with a dipole correction. Its k-mesh is 2×2 shifted for structures and 3×3 for energies, which are extrapolated from a Gaussian smearing of 0.2 eV. Each energy had a search for lower electronic states. rev-vdW-DF2's also tested for a magnet, and the other methods have spin only where it found one. Wavenumbers are with the slab held still, so by the reduced mass the stretch of a bond to one of its atoms is too low, by up to about half where that atom is much the lighter. Reactants and products are each at their lowest found, and apart, from runs that aren't among those timed here. Free molecules and solids were relaxed in rev-vdW-DF2 too, in cells and meshes of their own, and each method has one cutoff for them and the slab. Atoms count as bonded within 1.22 times the sum of their covalent radii plus 0.1 Å, and hollows of different stacking aren't told apart.", "search": "The learned potential PET-MAD began 18 scans and 40 guesses with the bonds half made, and refined the lowest, which it also tried at 24 other places. Another learned potential climbed from 32 copies of the lowest tops. DFT tried 2 of the lowest paths, and a lower one may exist. Moves between sites and conformers are taken to be faster than the step. One calculator jumped between all these structures, which is the likely cause of any warning on its trajectory's energy.", "known_errors": ["Against 15 barriers of small molecules on Ru, Rh, Ir and NiAl, derived from measurements (three are those of functionals that match molecular beams, one of them RPBE), the mean absolute error was 0.41 eV (46% of the mean size) in rev-vdW-DF2, 0.50 (55%) in r²SCAN+rVV10, 0.35 (39%) in optB88-vdW and 0.16 (18%) in RPBE. On average rev-vdW-DF2 put the 7 from the gas 0.56 eV (77%) too low, the 5 splittings on the surface 0.29 eV (31%) too low and the 3 recombinations 0.28 eV (22%) too high. In rev-vdW-DF2, 29 differences between them of over 0.2 eV (0.87 on average) were 58% off, and 86% had the right sign. So rev-vdW-DF2 missed our pass mark (0.2 eV and 25%, with differences under 50% off and 85% right in sign). RPBE met it. Trends between faces are barely tested. No measured case had a halogen, a precursor or a large ligand, or was on Mo or a silicide.", "In all 26 whole reactions that were checked against tabulated enthalpies (of metal halides, carbonyls and RuO₄), all four methods put the way from the gaseous precursor to the film too far uphill, by a mean 1.6 to 1.9 eV a molecule (47% to 57% of the mean size). Their spread doesn't show this error, and how it's shared among the steps is unknown.", "A random 162 steps were searched again on PET-MAD alone, about three times as hard and from another seed. In rev-vdW-DF2 its top was over 0.1 eV lower (about 14% of a typical barrier) in 24, and that much higher in 11. Only 10 of the lower ones were converged saddles that lead to the products, and those were at most 0.5 eV lower.", "As a test of the program alone, VASP made r²SCAN+rVV10 single points on the same structures for 1099 steps of smaller fragments without spin. Its barriers differed from our DFT code's by a mean 0.004 eV (0.6% of their mean size), and by at most 0.03."], "outcome": "The top is a saddle that was converged on DFT's forces, with a negative curvature along its mode. DFT relaxations from its two sides gave the structures before and after it. Those could stop at 0.05 eV/Å, so either may be a shelf and no true minimum.", "top_above_the_reactants_eV": {"rev-vdW-DF2": 0.42, "r²SCAN+rVV10": 0.4, "optB88-vdW": 0.44, "RPBE": 0.6, "range": "0.20 eV, 43% of their mean size (0.04 eV without RPBE)"}, "top_above_the_free_molecule_eV": {"rev-vdW-DF2": -2.64, "r²SCAN+rVV10": -3.19, "optB88-vdW": -2.52, "RPBE": -2.16, "range": "1.03 eV, 39% of their mean size (0.67 eV without RPBE)", "signs": "agree"}, "reaction_energy_eV": {"rev-vdW-DF2": -0.2, "r²SCAN+rVV10": -0.31, "optB88-vdW": -0.18, "RPBE": -0.07, "range": "0.24 eV, 126% of their mean size (0.13 eV without RPBE)", "signs": "agree"}, "rates": {"about": "By transition-state theory, at kT/h over the highest in free energy of the top and the two sides, with no tunnelling, diffusion or count of equivalent paths. Where two fragments meet, a constant is per site, and is to be multiplied by both coverages. The adsorbate's atoms vibrate harmonically on a rigid slab, with imaginary modes and those under 50 cm⁻¹ raised to that, which understates the entropy of what is loosely bound.", "°C": [200, 300, 400], "forward": {"rev-vdW-DF2_zero_point_change_to_the_top_eV": -0.02, "rev-vdW-DF2_prefactor_over_the_top_at_300_°C_per_s": "9.6e+11", "log10_rate_constant_per_s": {"rev-vdW-DF2": [7.7, 8.5, 9.0], "r²SCAN+rVV10": [7.9, 8.6, 9.1], "optB88-vdW": [7.5, 8.3, 8.9], "RPBE": [5.7, 6.8, 7.6], "range": [2.2, 1.8, 1.5], "range_without_RPBE": [0.4, 0.3, 0.2]}}, "backward": {"rev-vdW-DF2_zero_point_change_to_the_top_eV": -0.02, "rev-vdW-DF2_prefactor_over_the_top_at_300_°C_per_s": "4.9e+12", "log10_rate_constant_per_s": {"rev-vdW-DF2": [6.3, 7.4, 8.2], "r²SCAN+rVV10": [5.3, 6.6, 7.6], "optB88-vdW": [6.3, 7.4, 8.2], "RPBE": [5.6, 6.9, 7.8], "range": [1.0, 0.8, 0.6], "range_without_RPBE": [1.0, 0.8, 0.6]}}, "from_the_gas": {"about": "Of an ideal gas that is trapped at every collision, and then either leaves or takes this step, on 15 sites a nm².", "collisions_per_site_and_s_at_10_Pa": [12000.0, 11000.0, 10000.0], "log10_chance_per_collision": {"rev-vdW-DF2": [0.0, 0.0, 0.0], "r²SCAN+rVV10": [0.0, 0.0, 0.0], "optB88-vdW": [0.0, 0.0, 0.0], "RPBE": [0.0, 0.0, 0.0], "range": [0.0, 0.0, 0.0], "range_without_RPBE": [0.0, 0.0, 0.0]}}}, "in_rev-vdW-DF2": {"apart": {"AlF*": "Al to 6 Mo", "Al*": "Al to 6 Mo", "F*": "F to 2 Mo"}, "along_the_path": {"before": {"eV_against_the_top_on_the_structures_mesh": -0.38, "parting_Al1–F2_Å": 1.77, "bonded": "Al to 6 Mo; F to 1 Mo"}, "top": {"eV_against_the_top_on_the_structures_mesh": 0.0, "parting_Al1–F2_Å": 2.45, "bonded": "Al to 6 Mo; F to 2 Mo"}, "after": {"eV_against_the_top_on_the_structures_mesh": -0.04, "parting_Al1–F2_Å": 3.01, "bonded": "Al to 6 Mo; F to 2 Mo"}}, "at_the_top": {"bonds_to_the_slab_Å": {"Al1–Mo(s)": [2.58, 2.6, 2.88, 2.91, 2.98, 3.24], "F2–Mo(s)": [2.18, 2.2]}, "bader_charge_e": -0.12, "bader_charges_e": {"Al1": 0.65, "F2": -0.78}, "work_function_eV": {"clean": 4.45, "with_it": 4.5}, "d_band_centre_of_the_bonded_atoms_when_clean_eV": -0.2, "largest_move_of_a_slab_atom_Å": 0.12, "wavenumbers_cm-1": "109i 130 173 208 262 360", "structure_Å": "Al1 0.00 0.00 0.81; F2 -1.87 -1.30 1.72; Mo(s) 0.90 -1.70 -1.37; Mo(s) -1.16 0.19 -1.52; Mo(s) -0.16 2.57 -0.69; Mo(s) 1.92 0.75 -0.75; Mo(s) -3.11 -0.56 0.09; Mo(s) -1.13 -2.54 0.06"}}, "notes": ["No barrier was sought between the gas and its adsorbed state."], "run_times": ["a search for a fragment's poses with the learned potential PET-MAD (68 atoms): 112 s on 16 vCPUs (Intel Xeon).", "a search for a step's saddles with the learned potential PET-MAD (68 atoms): 330 s on 16 vCPUs (Intel Xeon).", "rev-vdW-DF2 search for a saddle and its ends in our DFT code, with the learned potential PET-MAD choosing the steps (68 atoms): 713 s on 16 vCPUs (AMD EPYC).", "rev-vdW-DF2 relaxation of a slab in our DFT code (66 atoms): 29 s on 16 vCPUs (AMD EPYC).", "rev-vdW-DF2 single point on a slab in our DFT code, with a search for lower electronic states, 3 runs (66 to 68 atoms): 16 to 300 s each on 16 vCPUs (AMD EPYC).", "r²SCAN+rVV10 single point on a slab in our DFT code, with a search for lower electronic states, 2 runs (66 to 68 atoms): 117 to 225 s each on 16 vCPUs (AMD EPYC, Intel Xeon).", "optB88-vdW single point on a slab in our DFT code, with a search for lower electronic states, 2 runs (66 to 68 atoms): 36 to 159 s each on 16 vCPUs (AMD EPYC, Intel Xeon).", "RPBE single point on a slab in our DFT code, with a search for lower electronic states, 2 runs (66 to 68 atoms): 34 to 51 s each on 16 vCPUs (AMD EPYC).", "searches for saddles and their ends with a learned potential, and not DFT (68 atoms): 15 s on one shared H100.", "rev-vdW-DF2 force constants of an adsorbate by finite differences in our DFT code (68 atoms): 276 s on 16 vCPUs (AMD EPYC)."]}